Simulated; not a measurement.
{"formula": "Ti4BiSb", "space_group": "I4mm", "property": "plasma frequency and Fermi velocity", "method": {"name": "r²SCAN", "program": "The DFT code and BoltzTraP2 26.3.1", "known_error": "In our tests on 28 metals, its plasma frequencies missed the measured ones by 13% in the median and were mostly too high, most of all in the magnets Fe and FeSn, at 1.7 and 2.6 times the measured."}, "notes": ["BoltzTraP2 interpolated the bands from 387 irreducible k-points. The sums over the Fermi surface are at 300 K, without spin–orbit coupling. The plasma frequency is Drude's, unscreened. All electrons are taken to have one mean free path λ, which isn't calculated. Correlations that make electrons heavier are left out.", "These are the figures of the magnetic order that is given, and can change much with that order.", "The remaining notes are on the crystal's structure and ground state.", "r²SCAN can give a metal moments that are too large, or that the real one lacks, and can choose the wrong order."], "values": {"plasma_frequency_eV": 2.12, "rms_fermi_velocity_1e5_m_per_s": 2.54, "resistivity_times_mean_free_path_1e-16_ohm_m2": 29.7, "lowest_plasma_frequency_eV": 0.95, "highest_plasma_frequency_eV": 2.51, "resistivity_times_mean_free_path_along_best_axis_1e-16_ohm_m2": 21.4, "resistivity_times_mean_free_path_along_worst_axis_1e-16_ohm_m2": 131, "spin_polarisation_of_current_percent": 23}, "structure": {"cell": {"a": 4.043, "c": 14.608}, "sites": [["Ti", "2a", 0, 0, 0], ["Ti", "2a", 0, 0, 0.3227], ["Ti", "4b", 0, 0.5, 0.1543], ["Bi", "2a", 0, 0, 0.8029], ["Sb", "2a", 0, 0, 0.5156]], "relaxed_in": "r²SCAN", "starting_structure": "a calculated one from the Open Quantum Materials Database"}, "ground_state": {"method": "r²SCAN", "program": "dft", "energy_above_hull_meV_per_atom": 20, "magnetic_order": "ferrimagnetic"}, "notes_on_the_results": {"notes": ["The plasma frequency is 2.51 eV in the ab plane and 0.95 along c, with a root mean square of 2.12.", "The resistivity times λ is 21.4 × 10⁻¹⁶ Ω m² in the ab plane and 131 along c, with a harmonic mean of 29.7.", "The mean plasma frequency is 1.67 eV for the majority spin and 1.32 eV for the minority spin, which add in squares. In these sums the two spins have 0.38 and 0.15 states per eV and atom, with root-mean-square velocities of 2.35 and 2.97 × 10⁵ m/s. With one relaxation time, the current's spin polarisation is 23%, in favour of the majority spin."]}, "run_times": {"this_property": ["r²SCAN single point with band energies (6 atoms, 784 k-points, bands at 65 k-points, spin-polarised): 42 s on 4 vCPUs (AMD EPYC).", "r²SCAN single point with band energies, 4 runs (6 atoms, 784 k-points, spin-polarised): from 20 s (bands at 161 k-points) to 32 s (bands at 320 k-points) on 16 vCPUs (AMD EPYC), summing to 1.9 min.", "BoltzTraP2, band interpolation and Boltzmann transport, 3 runs (6 atoms): from 5 s (11 bands, 65 irreducible k-points) to 6 s (12 bands, 387 irreducible k-points) on 4 vCPUs (AMD EPYC), summing to 17 s.", "Together these used 34 vCPU-minutes."]}}